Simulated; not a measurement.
{"formula": "Hf2VAl", "space_group": "P4/mmm", "property": "orbital make-up of the electronic states", "method": {"name": "r²SCAN, with Löwdin's projections of the states", "program": "our DFT code", "known_error": "In our tests on 61 crystals, our DFT code and VASP agreed within 0.05 eV on a centre and 1 point on a share nine times in ten, but another choice of orbitals often changes a share by 10 to 60% of itself, and typically moves a centre by 0.1 eV, or by 0.3 for an early metal's d and 0.7 for a metal's p."}, "notes": ["Our DFT code projects the states on free atoms' orbitals, made orthogonal by Löwdin's method, and our own script averages over energy, so counts and shares are approximate.", "A shell's centre is the mean energy of the middle 80% of its filled states, over all its element's atoms, and its marks are the means around their 10% and 90% points. Its count includes its share of the bonds, so a formally empty shell has one too.", "Energies are from the Fermi level, and states are counted down to −17 eV. A shell may have gaps between its marks, so its centre is a mean and needn't be a level. Weight in a distant band can pull a mark far out, and the centre too.", "Densities of states are of both spins, and are converged to about 5%, except beside narrow peaks and in dips. Those at the Fermi level are averaged over about 0.1 eV, so beside a steep edge they take in its tail.", "The rest of the states lies in shells that aren't named, such as most elements' outer s, or in no orbital, as between the atoms. Most metals' empty p shells aren't projected on, so their neighbours' counts and shares take in part of that weight.", "These states are calculated without spin–orbit coupling, which would split Hf 5d.", "The remaining notes are on the crystal's structure and ground state.", "r²SCAN can give a metal moments that are too large, or that the real one lacks, and can choose the wrong order."], "values": {"filled_shells": {"Hf 5d": {"electrons_per_atom": 3.2, "centre_eV": -2.0, "lower_mark_eV": -4.4, "upper_mark_eV": -0.5}, "V 3d": {"electrons_per_atom": 3.8, "centre_eV": -1.54, "lower_mark_eV": -2.8, "upper_mark_eV": -0.6}, "Al 3p": {"electrons_per_atom": 2.4, "centre_eV": -2.81, "lower_mark_eV": -6.0, "upper_mark_eV": -0.8}}, "states_at_the_fermi_level_per_eV_per_atom": 0.46, "mean_states_per_eV_per_atom_in_ranges_from_the_fermi_level": {"−1.5 to 0 eV": 0.88, "−0.3 to 0 eV": 0.52, "0 to 0.3 eV": 0.54, "0 to 1.5 eV": 0.77}, "shares_at_the_fermi_level_percent": {"Hf 5d": 54, "V 3d": 29, "Al 3p": 9, "the rest": 8}, "states_at_the_fermi_level_per_eV_per_atom_of_its_element": {"Hf 5d": 0.5, "V 3d": 0.54, "Al 3p": 0.16}}, "structure": {"cell": {"a": 3.378, "c": 6.508}, "sites": [["Hf", "2g", 0, 0, 0.2425], ["V", "1c", 0.5, 0.5, 0], ["Al", "1d", 0.5, 0.5, 0.5]], "relaxed_in": "r²SCAN", "starting_structure": "a calculated one from the Alexandria database"}, "ground_state": {"method": "r²SCAN", "program": "our DFT code", "energy_above_hull_meV_per_atom": 25, "magnetic_order": "ferromagnetic"}, "notes_on_the_results": {"notes": ["Within 1.5 eV of the Fermi level the density of states, per eV and atom and averaged over about 0.1 eV, is highest (1.52) at the lower end of that range. Within 1.5 eV of the Fermi level it is lowest (0.46) at +0.05 eV."]}, "run_times": {"this_property": ["Our DFT code, r²SCAN single point with density of states (4 atoms, 726 k-points, 3,610-point k-mesh for the density of states, spin-polarised): 90 s on 4 vCPUs (Intel Xeon)."]}}